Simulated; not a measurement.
{"formula": "Au2InSb", "space_group": "Amm2", "property": "band gap", "method": {"name": "HSE06, without phonons or spin–orbit coupling, but for the values that name the coupling", "program": "dft", "known_error": "In our tests HSE06 closed several narrow gaps, of up to 0.3 eV, and an optical one of 0.75 eV. A zero can also be false where the real crystal has a lower symmetry."}, "structure": {"cell": {"a": 4.042, "b": 4.009, "c": 10.82}, "sites": [["Au", "2a", 0, 0, 0], ["Au", "2b", 0.5, 0, 0.1969], ["In", "2a", 0, 0, 0.738], ["Sb", "2b", 0.5, 0, 0.4539]], "relaxed_in": "r²SCAN", "starting_structure": "a calculated one from the Alexandria database"}, "values": {"band_gap_eV": 0.0, "band_gap_with_spin_orbit_eV": 0.0}, "ground_state": {"method": "r²SCAN", "program": "dft", "energy_above_hull_meV_per_atom": 57, "band_gap_eV": 0.0, "band_gap_with_spin_orbit_eV": 0.0, "magnetic_order": "none"}, "notes_on_the_results": {"notes": ["When HSE06 is made self-consistent with spin–orbit coupling, there is still no gap.", "The remaining notes are on the crystal's structure and ground state.", "The crystal lies 57 meV per atom above another structure of this formula, one built by analogy with a form of Pt₂InSb, in space group P-6m2."]}, "run_times": {"this_property": ["HSE06 single point with band energies (4 atoms, 300 k-points, bands at 8 k-points): 39 s on 16 vCPUs (Intel Xeon).", "r²SCAN+SOC single point with band energies (4 atoms, 288 k-points, with a search for the band edges over many further k-points): 11 s on 16 vCPUs (Intel Xeon).", "HSE06+SOC single point with band energies (4 atoms, 300 k-points, bands at 4 k-points): 5.5 min on 16 vCPUs (Intel Xeon).", "Together these used 1.7 vCPU-hours."]}}